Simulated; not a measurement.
{"formula": "CuFe2Se4", "space_group": "Fd-3m", "property": "relaxed structure and formation energy", "method": {"name": "r²SCAN", "program": "dft", "known_error": "On magnetic metals in our tests, it missed measured formation enthalpies by 0.08 eV per atom and volumes by 2% on average. Its competing phases and elements may have used any of our builds. Put on one zero, their energies agreed within 0.13 meV per atom in nine of ten, but about one magnetic run in fifty ended in another state."}, "notes": ["A learned potential took the relaxation's first steps, and DFT finished it. No distortion of lower symmetry was looked for, except any that an order of spins or orbitals brings, so the crystal may be unstable against one.", "The hull is built from a list of measured and predicted phases of these elements, in the same method. Most of those were relaxed by a learned potential and then loosely by DFT, which in a few left the potential's cell as it was.", "In our tests the cohesive energies of 22 transition metals missed by 0.4 eV per atom on average, and a compound carries its elements' errors in proportion.", "The states at the Fermi level are averaged over about 0.1 eV.", "Our list of phases has no other structure of this formula, so none was compared.", "Without a U, r²SCAN can turn an insulating sulfide or selenide with moments into a metal, as r²SCAN did GaV₄S₈ in our tests, though most such metals had no gap in HSE06 either.", "r²SCAN can give a metal moments that are too large, or that the real one lacks, and can choose the wrong order."], "caution": "Some of these results are doubtful; see the notes after them.", "structure": {"origin_choice": 2, "cell": {"a": 10.311}, "sites": [["Cu", "8a", 0.125, 0.125, 0.125], ["Fe", "16d", 0.5, 0.5, 0.5], ["Se", "32e", 0.2574, 0.2574, 0.2574]], "relaxed_in": "r²SCAN", "before_relaxation": {"source": "a calculated one from the Alexandria database", "space_group": "Fd-3m", "origin_choice": 2, "cell": {"a": 10.09}, "sites": [["Cu", "8a", 0.125, 0.125, 0.125], ["Fe", "16d", 0.5, 0.5, 0.5], ["Se", "32e", 0.2611, 0.2611, 0.2611]]}}, "values": {"formation_energy_eV_per_atom": -0.29, "energy_above_hull_meV_per_atom": 70, "cohesive_energy_eV_per_atom": 3.62, "band_gap_eV": 0.0, "states_at_fermi_level_per_eV_per_atom": 0.69, "unenhanced_sommerfeld_coefficient_mJ_per_K2_per_mol_of_atoms": 1.63, "density_g_per_cm3": 5.95, "volume_Å3_per_atom": 19.58, "magnetic_order": "antiferromagnetic", "kind_of_order_is_decided_in_this_method": false, "net_moment_μB_per_formula_unit": 0.0, "dimensions_of_bonding": 3, "is_polar": false, "nearest_neighbours_Å": {"Cu–Se": 2.36, "Fe–Se": 2.5}, "neighbours": {"Cu": "4 Se at 2.36 Å [CuSe₄ tetrahedron]", "Fe": "6 Se at 2.50 Å [FeSe₆ octahedron, angles 86 to 94°]", "Se": "1 Cu at 2.36 Å and 3 Fe at 2.50 Å"}, "shortest_distances_of_other_pairs_Å": {"Fe–Fe": 3.65}, "lowest_mixture_of_other_formulas": [{"formula": "CuFeSe2", "space_group": "P-42m", "share_of_atoms": 0.571, "formation_energy_eV_per_atom": -0.389, "structure_is_from": "our own calculations"}, {"formula": "Fe4Se5", "space_group": "P4/n", "share_of_atoms": 0.321, "formation_energy_eV_per_atom": -0.429, "structure_is_from": "our own calculations"}, {"formula": "Se", "share_of_atoms": 0.107}], "energy_above_that_mixture_meV_per_atom": 70}, "notes_on_the_results": {"notes": ["Through its 4 Se, Cu shares corners with 12 Fe. Through its 6 Se, Fe shares edges with 6 Fe, and corners with 6 Cu.", "The formation energy is relative to fcc Cu, ferromagnetic bcc Fe and trigonal Se.", "The magnetic order is undecided, since the lowest states are too close to rank with confidence.", "In its magnetic order, a distortion strains the crystal by up to 0.2%, which is averaged out in the structure that is given."]}, "run_times": {"relaxation_and_ground_state": ["The learned potential PET-OMat, first guess at the structure, which DFT may not use (14 atoms): 11 s on 4 vCPUs (Intel Xeon).", "r²SCAN single point (14 atoms, 4×4×4 k-mesh, spin-polarised): 4.7 min on 4 vCPUs (Intel Xeon).", "r²SCAN relaxation, 3 runs (14 atoms, spin-polarised): from 17 s (5×5×5 k-mesh, 5 steps) to 51 s (6×6×6 k-mesh, 12 steps) on 16 vCPUs (Intel Xeon), summing to 97 s.", "r²SCAN single point, 7 runs (14 atoms): from 9 s (5×5×5 k-mesh, light settings) to 45 s (5×5×5 k-mesh, spin-polarised, light settings) on 4 vCPUs (Intel Xeon), summing to 3.5 min.", "r²SCAN single point, 4 runs (spin-polarised): from 27 s (14 atoms, 7×7×7 k-mesh) to 36 s (28 atoms, 64 k-points, light settings) on 16 vCPUs (Intel Xeon), summing to 2.1 min.", "r²SCAN single point with band energies (14 atoms, 7×7×7 k-mesh, bands at 153 k-points, spin-polarised): 51 s on 16 vCPUs (Intel Xeon).", "Together these used 1.8 vCPU-hours."]}}